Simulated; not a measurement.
{"formula": "MgB7", "space_group": "Imma", "property": "Seebeck coefficient against doping and temperature", "of": {"carriers": "holes"}, "method": {"name": "Boltzmann equation at a constant relaxation time, on r²SCAN's bands with spin–orbit coupling", "program": "The DFT code and BoltzTraP2 26.3.1", "known_error": "In our only tests with gaps over 1 eV in r²SCAN, on three oxides and TiCoSb, whose gaps reach 2.2 eV, it fell short of all 14 measured coefficients, typically by a third."}, "notes": ["BoltzTraP2 interpolated the bands from 425 k-points that symmetry leaves distinct, and misses further points near the edges by about 1 meV.", "Each mass is that of one parabolic band with as many holes and the same conductivity or Seebeck coefficient.", "The values without an axis are for grains of all orientations side by side.", "While one sign of carrier conducts, the coefficient depends on how the relaxation time changes with energy, and not on its length. The second set of values has scattering in proportion to the density of states, which in doped crystals missed measurements by more, nearly always falling short, and sometimes had the wrong sign.", "The highest power factor is sought among the dopings of 10¹⁷ to 10²¹ per cm³ that give the coefficient the carriers' own sign, and leave the Fermi level within 0.5 eV of the gap.", "Doping only moves the Fermi level in the static crystal's bands, which is crude at 10²¹ per cm³. Phonon drag and polarons are left out, and whether the crystal can be so doped or so heated isn't calculated.", "The remaining notes are on the crystal's structure and ground state.", "The gap in r²SCAN is typically 20 to 30% too narrow, by our tests."], "caution": "Some of these results are doubtful; see the notes after them.", "values": {"net_doping_per_cm3": [1e+18, 1e+19, 1e+20, 1e+21], "seebeck_coefficient_microvolt_per_K": {"300 K": [606, 409, 222, 72], "600 K": [700, 502, 306, 124], "900 K": [748, 550, 353, 164]}, "seebeck_coefficient_with_scattering_by_density_of_states_microvolt_per_K": {"300 K": [535, 338, 155, 37], "600 K": [634, 436, 243, 77], "900 K": [688, 490, 294, 113]}, "seebeck_coefficient_by_axis_microvolt_per_K": {"a": {"300 K": [589, 392, 209, 87], "600 K": [708, 510, 316, 147], "900 K": [765, 567, 370, 184]}, "b": {"300 K": [599, 402, 215, 63], "600 K": [688, 490, 294, 113], "900 K": [737, 539, 342, 155]}, "c": {"300 K": [649, 451, 256, 71], "600 K": [711, 513, 314, 115], "900 K": [744, 546, 347, 150]}}, "conductivity_over_relaxation_time_1e18_per_ohm_m_s": {"300 K": [0.027, 0.27, 2.7, 25], "600 K": [0.025, 0.25, 2.4, 22], "900 K": [0.021, 0.21, 2.1, 19]}, "conductivity_over_relaxation_time_by_axis_1e18_per_ohm_m_s": {"a": {"300 K": [0.026, 0.26, 2.5, 22], "600 K": [0.023, 0.23, 2.3, 21], "900 K": [0.021, 0.21, 2.1, 20]}, "b": {"300 K": [0.04, 0.39, 3.9, 32], "600 K": [0.033, 0.33, 3.2, 27], "900 K": [0.027, 0.27, 2.6, 23]}, "c": {"300 K": [0.016, 0.16, 1.8, 21], "600 K": [0.018, 0.18, 1.8, 17], "900 K": [0.016, 0.16, 1.6, 14]}}, "undoped_seebeck_coefficient_microvolt_per_K": {"900 K": -328}, "undoped_seebeck_coefficient_with_scattering_by_density_of_states_microvolt_per_K": {"900 K": -614}, "undoped_seebeck_coefficient_by_axis_microvolt_per_K": {"a": {"900 K": -252}, "b": {"900 K": -473}, "c": {"900 K": -42}}, "undoped_conductivity_over_relaxation_time_1e18_per_ohm_m_s": {"900 K": 0.00052}, "undoped_conductivity_over_relaxation_time_by_axis_1e18_per_ohm_m_s": {"a": {"900 K": 0.00048}, "b": {"900 K": 0.00081}, "c": {"900 K": 0.00028}}, "undoped_carriers_of_each_sign_per_cm3": {"900 K": 8400000000000000.0}, "fermi_level_below_the_valence_band_top_eV": {"300 K": [-0.11, -0.05, 0.01, 0.14], "600 K": [-0.29, -0.17, -0.05, 0.11], "900 K": [-0.49, -0.31, -0.13, 0.08]}, "conductivity_mass_in_electron_masses": {"300 K": [1.0, 1.0, 1.0, 1.1], "600 K": [1.1, 1.1, 1.2, 1.3], "900 K": [1.3, 1.3, 1.3, 1.5]}, "seebeck_mass_in_electron_masses": {"300 K": [2.4, 2.4, 2.5, 2.5], "600 K": [2.5, 2.5, 2.5, 2.4], "900 K": [2.4, 2.4, 2.4, 2.3]}, "highest_power_factor_over_relaxation_time_1e10_W_per_m_K2_s": {"300 K": 18, "600 K": 36, "900 K": 50}, "doping_at_that_power_factor_per_cm3": {"300 K": 4e+20, "600 K": 6e+20, "900 K": 9e+20}, "seebeck_coefficient_at_that_power_factor_microvolt_per_K": {"300 K": 131, "600 K": 164, "900 K": 173}, "gap_of_these_bands_eV": 1.69}, "structure": {"cell": {"a": 5.957, "b": 10.436, "c": 8.1}, "sites": [["Mg", "4c", 0.25, 0.25, 0.25], ["Mg", "4e", 0, 0.25, 0.6348], ["B", "8h", 0, 0.0825, 0.1761], ["B", "8h", 0, 0.1411, 0.3843], ["B", "8h", 0, 0.1662, 0.9755], ["B", "16j", 0.1557, 0.0637, 0.8368], ["B", "16j", 0.2468, 0.078, 0.0447]], "relaxed_in": "r²SCAN", "starting_structure": "a measured one from the Crystallography Open Database"}, "ground_state": {"method": "r²SCAN", "program": "dft", "energy_above_hull_meV_per_atom": 0, "magnetic_order": "none"}, "notes_on_the_results": {"notes": ["The bands have a gap of 1.69 eV, against a gap of 1.69 eV without spin–orbit coupling.", "Within 0.3 eV of their top, the valence bands have maxima at a point near k = (0.15, 1, 0.01) (2 valleys), at the zone-boundary point k = (0, 0.5, 0.5) (2 valleys, 0.06 eV lower), at the zone-boundary point k = (0, 1, 0) (one valley, 0.06 eV lower) and at Γ (one valley, 0.23 eV lower). Here k is in the reciprocal axes of the conventional cell. Valleys with a barrier of under 15 meV between them count as one.", "The undoped values hang on the gap, and the coefficient above all on the assumption that electrons and holes have the same relaxation time. At 900 K they hold only for a perfect crystal, since a real one's defects can outnumber so few carriers. At 900 K the coefficient can be tens of μV/K off, since the sums count no state over 18 kT from the Fermi level. At 300 and 600 K the gap is too wide for the sums to give them."]}, "run_times": {"this_property": ["r²SCAN+SOC single point with band energies, 3 runs (32 atoms, 45 k-points): from 56 s (bands at 34 k-points) to 2.8 min (bands at 239 k-points) on 16 vCPUs, summing to 6.0 min.", "BoltzTraP2, band interpolation and Boltzmann transport (32 atoms, 10 bands, 425 irreducible k-points): 5 s on 4 vCPUs (Intel Xeon).", "BoltzTraP2, band interpolation and search for valleys (32 atoms, 10 bands, 425 irreducible k-points): 3 s on 4 vCPUs (Intel Xeon).", "Together these used 96 vCPU-minutes."]}}